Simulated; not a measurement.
{"formula": "Ba2Ti13O22", "space_group": "P2_1", "property": "a calculation that gave no result", "of": {"calculation": "the electrons' response", "settings": {"functional": "hse06"}}, "method": {"name": "the electrons' response in HSE06, for the crystal as relaxed in r²SCAN+U (U = 1.4 eV on Ti)", "program": "dft"}, "notes": ["The remaining notes are on the crystal's structure and ground state.", "r²SCAN+U can choose the wrong magnetic order, or give one to a crystal that really has none.", "A U can give moments to a compound with one d electron that really has none, as it does the metal SrVO₃, and VO₂, whose ions really pair.", "With a U, an order of the d orbitals can distort a crystal far more than it really does."], "caution": "The crystal's structure or ground state is in some doubt; see the notes after the results.", "structure": {"cell": {"a": 7.821, "b": 14.127, "c": 7.827, "beta": 98.16}, "sites": [["Ba", "2a", 0.0784, 0, 0.0786], ["Ba", "2a", 0.4183, 0.826, 0.4208], ["Ti", "2a", 0.0094, 0.9139, 0.4899], ["Ti", "2a", 0.062, 0.2312, 0.3106], ["Ti", "2a", 0.0839, 0.749, 0.0792], ["Ti", "2a", 0.1803, 0.2634, 0.6845], ["Ti", "2a", 0.1818, 0.0663, 0.6803], ["Ti", "2a", 0.1908, 0.5938, 0.4406], ["Ti", "2a", 0.2539, 0.4142, 0.2514], ["Ti", "2a", 0.3108, 0.7617, 0.8124], ["Ti", "2a", 0.3133, 0.2335, 0.0462], ["Ti", "2a", 0.3193, 0.5653, 0.8133], ["Ti", "2a", 0.4144, 0.0769, 0.4168], ["Ti", "2a", 0.4464, 0.5948, 0.1909], ["Ti", "2a", 0.4877, 0.9122, 0.0107], ["O", "2a", 0.0309, 0.8381, 0.2769], ["O", "2a", 0.0369, 0.1631, 0.5359], ["O", "2a", 0.0379, 0.4944, 0.2917], ["O", "2a", 0.113, 0.3126, 0.0996], ["O", "2a", 0.1236, 0.6652, 0.8641], ["O", "2a", 0.1253, 0.1682, 0.878], ["O", "2a", 0.138, 0.8188, 0.6476], ["O", "2a", 0.149, 0.5089, 0.6418], ["O", "2a", 0.2084, 0.3355, 0.4575], ["O", "2a", 0.2303, 0.9911, 0.4686], ["O", "2a", 0.2539, 0.6701, 0.2518], ["O", "2a", 0.2564, 0.1533, 0.2595], ["O", "2a", 0.2675, 0.8363, 0.0279], ["O", "2a", 0.2972, 0.4933, 0.041], ["O", "2a", 0.3552, 0.01, 0.8548], ["O", "2a", 0.3613, 0.3218, 0.845], ["O", "2a", 0.3747, 0.6585, 0.6224], ["O", "2a", 0.3765, 0.1591, 0.6265], ["O", "2a", 0.4087, 0.513, 0.4049], ["O", "2a", 0.4631, 0.993, 0.23], ["O", "2a", 0.4653, 0.332, 0.2044], ["O", "2a", 0.4677, 0.6653, 0.9626]], "relaxed_in": "r²SCAN+U (U = 1.4 eV on Ti)", "starting_structure": "a measured one from the Crystallography Open Database"}, "ground_state": {"method": "r²SCAN+U", "program": "dft", "energy_above_hull_meV_per_atom": 0, "magnetic_order": "antiferromagnetic"}, "notes_on_the_results": {"notes": ["It was stopped before it finished.", "The remaining notes are on the crystal's structure and ground state.", "The crystal's relaxation began in space group Cmce with 74 atoms in the primitive cell, and didn't keep that symmetry.", "The lowest calculated mixture of competing phases rests on the fitted energy of Ti, with which that metal's compounds are usually off by 0.1 eV for each of its atoms, and seldom by over 0.3. Alloys and other metal-rich compounds of Ti are left out in r²SCAN+U, and one of them might lower the mixture.", "Against the structure on which the magnetic orders were first compared, the lowest one's relaxation shifts atoms by up to 0.16 Å."]}, "run_times": {"this_calculation": ["HSE06 single point, unfinished (74 atoms, 12 k-points, spin-polarised): 5.0 h on 16 vCPUs (AMD EPYC)."]}}